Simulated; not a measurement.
{"formula": "CaAs", "space_group": "P-62m", "property": "Seebeck coefficient against doping and temperature", "of": {"carriers": "electrons"}, "method": {"name": "Boltzmann equation at a constant relaxation time, on r²SCAN's bands with spin–orbit coupling and without rVV10", "program": "The DFT code and BoltzTraP2 26.3.1", "known_error": "In our tests on six undoped semimetals at 300 K, it had the wrong sign in four, and missed the measured coefficients by 9 to 177 μV/K. In later tests with the DFT code on ScAs and WSi₂, whose bands overlap by over 1 eV, it had the right signs, and missed their small coefficients by up to 7 μV/K. In our tests on 18 doped crystals with gaps under 1 eV in r²SCAN, it missed 76 measured coefficients by 24 μV/K in the median, and nine in ten by under 100."}, "notes": ["BoltzTraP2 interpolated the bands from 272 k-points that symmetry leaves distinct, and misses further points near the edges by about 1 meV.", "The undoped values hang on the gap, and the coefficient above all on the assumption that electrons and holes have the same relaxation time.", "Each mass is that of one parabolic band with as many electrons and the same conductivity or Seebeck coefficient. Those are of the electrons alone, and count the undoped crystal's own among them.", "While one sign of carrier conducts, the coefficient depends on how the relaxation time changes with energy, and not on its length. The second set of values has scattering in proportion to the density of states, which in doped crystals missed measurements by more, nearly always falling short, and sometimes had the wrong sign.", "Doping only moves the Fermi level in the static crystal's bands, which is crude at 10²¹ per cm³. Phonon drag and polarons are left out, and whether the crystal can be so doped or so heated isn't calculated."], "caution": "Some of these results are doubtful; see the notes after them.", "structure": {"cell": {"a": 7.831, "c": 5.884}, "sites": [["Ca", "3f", 0.3156, 0, 0], ["Ca", "3g", 0.6496, 0, 0.5], ["As", "2e", 0, 0, 0.2879], ["As", "4h", "1/3", "2/3", 0.2171]], "relaxed_in": "r²SCAN+rVV10", "starting_structure": "a measured one from the Crystallography Open Database"}, "values": {"net_doping_per_cm3": [1e+18, 1e+19, 1e+20, 1e+21], "seebeck_coefficient_microvolt_per_K": {"300 K": [-142, -176, -116, -40], "600 K": [-145, -162, -177, -75], "900 K": [-143, -151, -186, -101]}, "seebeck_coefficient_with_scattering_by_density_of_states_microvolt_per_K": {"300 K": [-56, -86, -59, 9], "600 K": [-56, -67, -98, -24], "900 K": [-66, -70, -99, -56]}, "seebeck_coefficient_by_axis_microvolt_per_K": {"a": {"300 K": [134, 85, -72, -29], "600 K": [165, 159, 33, -32], "900 K": [188, 187, 156, -32]}, "c": {"300 K": [-205, -209, -118, -40], "600 K": [-213, -218, -186, -75], "900 K": [-210, -213, -210, -102]}}, "conductivity_over_relaxation_time_1e18_per_ohm_m_s": {"300 K": [1.8, 2.4, 13, 110], "600 K": [5.3, 5.7, 14, 100], "900 K": [10, 11, 17, 100]}, "conductivity_over_relaxation_time_by_axis_1e18_per_ohm_m_s": {"a": {"300 K": [0.49, 0.4, 0.76, 2.0], "600 K": [1.4, 1.3, 0.89, 1.8], "900 K": [2.7, 2.5, 1.7, 1.7]}, "c": {"300 K": [4.3, 6.4, 38, 310], "600 K": [13, 15, 39, 310], "900 K": [26, 28, 47, 300]}}, "undoped_seebeck_coefficient_microvolt_per_K": {"300 K": -136, "600 K": -143, "900 K": -142}, "undoped_seebeck_coefficient_with_scattering_by_density_of_states_microvolt_per_K": {"300 K": -52, "600 K": -55, "900 K": -65}, "undoped_seebeck_coefficient_by_axis_microvolt_per_K": {"a": {"300 K": 137, "600 K": 165, "900 K": 188}, "c": {"300 K": -203, "600 K": -212, "900 K": -210}}, "undoped_conductivity_over_relaxation_time_1e18_per_ohm_m_s": {"300 K": 1.7, "600 K": 5.2, "900 K": 10}, "undoped_conductivity_over_relaxation_time_by_axis_1e18_per_ohm_m_s": {"a": {"300 K": 0.5, "600 K": 1.4, "900 K": 2.7}, "c": {"300 K": 4.1, "600 K": 13, "900 K": 26}}, "undoped_carriers_of_each_sign_per_cm3": {"300 K": 8.7e+18, "600 K": 2.9e+19, "900 K": 6.3e+19}, "fermi_level_above_the_conduction_band_bottom_eV": {"300 K": [-0.01, 0.01, 0.09, 0.34], "600 K": [-0.02, -0.01, 0.06, 0.33], "900 K": [-0.03, -0.03, 0.04, 0.31]}, "conductivity_mass_in_electron_masses": {"300 K": [0.2, 0.2, 0.21, 0.27], "600 K": [0.22, 0.22, 0.23, 0.27], "900 K": [0.24, 0.24, 0.24, 0.28]}, "seebeck_mass_in_electron_masses": {"300 K": [0.79, 0.8, 0.94, 1.4], "600 K": [0.95, 0.96, 1.0, 1.3], "900 K": [1.0, 1.0, 1.1, 1.2]}, "highest_power_factor_over_relaxation_time_1e10_W_per_m_K2_s": {"300 K": 19, "600 K": 58, "900 K": 100}, "doping_at_that_power_factor_per_cm3": {"300 K": 2e+20, "600 K": 1e+21, "900 K": 8e+20}, "seebeck_coefficient_at_that_power_factor_microvolt_per_K": {"300 K": -88, "600 K": -75, "900 K": -112}, "with_a_coefficient_of_at_least_100_microvolt_per_K": {"highest_power_factor_over_relaxation_time_1e10_W_per_m_K2_s": {"300 K": 19, "600 K": 54}, "doping_at_that_power_factor_per_cm3": {"300 K": 1e+20, "600 K": 3e+20}, "seebeck_coefficient_at_that_power_factor_microvolt_per_K": {"300 K": -101, "600 K": -118}}, "gap_of_these_bands_eV": 0.0}, "ground_state": {"method": "r²SCAN+rVV10", "program": "dft", "energy_above_hull_meV_per_atom": 0, "magnetic_order": "none"}, "notes_on_the_results": {"notes": ["The undoped crystal's own electrons and holes change the coefficient by 10 μV/K or more up to 10¹⁹ per cm³ at 300 K, up to 10²⁰ at 600 K and up to 10²⁰ at 900 K, and the second set's often at heavier doping and lower temperature too. Those values hang on the gap, and on giving electrons and holes the same relaxation time. r²SCAN can close a real gap. HSE06 gives these bands a gap of 0.27 eV.", "The bands have next to no gap or overlap, against a gap of 0.09 eV without spin–orbit coupling. A narrow gap or an overlap can change much with the method, and these results with it.", "Within 0.3 eV of their bottom, the conduction bands have minima at A (one valley) and at H (2 valleys, with one spin, 0.25 eV higher). Valleys with a barrier of under 15 meV between them count as one. Where the coupling parts the spins, a valley that is named for a point may lie beside it.", "The values without an axis are for grains of all orientations side by side. It can conduct under 5% as well in the plane of a and b as it does at best, so the coefficient there is of little use, and a few carriers of the other sign can set it.", "The highest power factor is sought among the dopings of 10¹⁷ to 10²¹ per cm³ that give the coefficient the carriers' own sign, and leave the Fermi level within 0.5 eV of the gap. At 600 K it is still rising at one of those limits. At 300 and 600 K its coefficient is under 100 μV/K in size, so the carriers' own conduction of heat would leave a poor thermoelectric.", "The remaining notes are on the crystal's structure and ground state.", "Learned potentials relaxed some other structures of this formula and put them higher, and DFT didn't calculate them, so one may still be lower.", "In r²SCAN+rVV10, a gap as narrow as this crystal's is often half the real one, or less."]}, "run_times": {"this_property": ["r²SCAN single point, 2 runs (12 atoms): 14 s (36 k-points) and 25 s (441 k-points) on 4 vCPUs (AMD EPYC).", "r²SCAN single point with band energies (12 atoms, 96 k-points, bands at 65 k-points): 18 s on 16 vCPUs (AMD EPYC).", "r²SCAN single point with band energies, 2 runs (12 atoms, 96 k-points): 14 s (bands at 6 k-points) and 22 s (bands at 12 k-points) on 4 vCPUs (AMD EPYC).", "r²SCAN+SOC single point with band energies, 4 runs (12 atoms, 80 k-points): from 31 s (bands at 20 k-points) to 95 s (bands at 115 k-points) on 16 vCPUs (AMD EPYC), summing to 4.8 min.", "BoltzTraP2, band interpolation and Boltzmann transport (12 atoms, 16 bands, 272 irreducible k-points): 12 s on 4 vCPUs (AMD EPYC).", "BoltzTraP2, band interpolation and search for valleys (12 atoms, 16 bands, 272 irreducible k-points): 10 s on 4 vCPUs (AMD EPYC).", "Together these used 88 vCPU-minutes."]}}